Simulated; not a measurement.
{"formula": "Ba2ZnFe2F14", "space_group": "Pc", "property": "electric field gradients and quadrupole couplings", "method": {"name": "r²SCAN+U (U = 2.5 eV on Fe)", "program": "dft", "known_error": "In our tests on 74 crystals, none a known magnet or with a U, 83 quadrupole couplings lay typically 10% from the measured ones, but small ones can be far off, and in four salts with nearly degenerate d orbitals Fe's Mössbauer splittings were mostly 1.6 to 3 times too large."}, "notes": ["The gradients are for atoms at rest. Vzz is the tensor's principal value of largest size. A coupling is the size of eQVzz/h, for the isotope's tabulated quadrupole moment Q (Stone, IAEA, INDC(NDS)-0833, 2021). A site's number counts its element's sites in the structure's order.", "The gradients are those of the magnetic state, whose order, uneven filling of the orbitals or slight distortion can give a site a gradient or an asymmetry that the structure's symmetry forbids. Where it makes a site's atoms differ, the largest is given. An NQR line leaves out the hyperfine field of that order, which would split it.", "The remaining notes are on the crystal's structure and ground state.", "In our tests on five chlorides and bromides, the gap in r²SCAN with a U was up to 1.5 eV too narrow. We have tested no fluoride, whose gap may be several eV too narrow.", "r²SCAN+U can choose the wrong magnetic order, or give one to a crystal that really has none."], "caution": "Some of these results are doubtful; see the notes after them.", "values": {"sites": {"Ba1": {"Vzz_1e21_V_per_m2": -7.78, "asymmetry": 0.27, "isotope": "137Ba", "quadrupole_coupling_size_MHz": 44.4, "highest_NQR_line_MHz": 22.5}, "Ba2": {"Vzz_1e21_V_per_m2": -10.2, "asymmetry": 0.78, "isotope": "137Ba", "quadrupole_coupling_size_MHz": 58.0, "highest_NQR_line_MHz": 31.8}, "Zn": {"Vzz_1e21_V_per_m2": 1.75, "asymmetry": 0.92, "Vzz_axis": "towards a neighbouring F", "isotope": "67Zn", "quadrupole_coupling_size_MHz": 5.15, "highest_NQR_line_MHz": 1.38}, "Fe1": {"Vzz_1e21_V_per_m2": 4.72, "asymmetry": 0.86}, "Fe2": {"Vzz_1e21_V_per_m2": 1.82, "asymmetry": 0.76}, "F1": {"Vzz_1e21_V_per_m2": 8.16, "asymmetry": 0.14}, "F2": {"Vzz_1e21_V_per_m2": 7.27, "asymmetry": 0.04}, "F3": {"Vzz_1e21_V_per_m2": 20.9, "asymmetry": 0.2}, "F4": {"Vzz_1e21_V_per_m2": 5.49, "asymmetry": 0.94}, "F5": {"Vzz_1e21_V_per_m2": 9.39, "asymmetry": 0.25}, "F6": {"Vzz_1e21_V_per_m2": 29.8, "asymmetry": 0.15}, "F7": {"Vzz_1e21_V_per_m2": 12.3, "asymmetry": 0.45}, "F8": {"Vzz_1e21_V_per_m2": 17.4, "asymmetry": 0.17}, "F9": {"Vzz_1e21_V_per_m2": 16.8, "asymmetry": 0.1}, "F10": {"Vzz_1e21_V_per_m2": 7.26, "asymmetry": 0.19}, "F11": {"Vzz_1e21_V_per_m2": 13.2, "asymmetry": 0.11}, "F12": {"Vzz_1e21_V_per_m2": -3.84, "asymmetry": 0.88}, "F13": {"Vzz_1e21_V_per_m2": 7.12, "asymmetry": 0.46}, "F14": {"Vzz_1e21_V_per_m2": 10.8, "asymmetry": 0.52}}}, "structure": {"cell": {"a": 5.643, "b": 9.884, "c": 9.358, "beta": 94.07}, "sites": [["Ba", "2a", 0, 0.0416, 0], ["Ba", "2a", 0.5025, 0.4599, 0.0025], ["Zn", "2a", 0.0514, 0.3568, 0.6964], ["Fe", "2a", 0.5428, 0.1292, 0.6955], ["Fe", "2a", 0.9343, 0.346, 0.3087], ["F", "2a", 0.0248, 0.4339, 0.5004], ["F", "2a", 0.087, 0.1877, 0.3654], ["F", "2a", 0.1391, 0.2911, 0.8898], ["F", "2a", 0.2124, 0.4632, 0.2521], ["F", "2a", 0.2541, 0.0552, 0.7454], ["F", "2a", 0.3178, 0.2253, 0.0786], ["F", "2a", 0.3833, 0.2917, 0.6436], ["F", "2a", 0.4931, 0.0613, 0.5227], ["F", "2a", 0.6179, 0.1975, 0.8672], ["F", "2a", 0.6372, 0.3175, 0.378], ["F", "2a", 0.7253, 0.0185, 0.246], ["F", "2a", 0.7734, 0.4658, 0.7543], ["F", "2a", 0.8395, 0.2919, 0.1196], ["F", "2a", 0.8486, 0.2034, 0.6361]], "relaxed_in": "r²SCAN+U (U = 2.5 eV on Fe)", "starting_structure": "a calculated one from the Materials Project"}, "ground_state": {"method": "r²SCAN+U", "program": "dft", "energy_above_hull_meV_per_atom": 57, "magnetic_order": "ferrimagnetic", "kind_of_order_is_decided_in_this_method": false}, "notes_on_the_results": {"notes": ["Where the asymmetry is near 1, Vzz's sign and axis say little.", "The remaining notes are on the crystal's structure and ground state.", "The magnetic order is undecided, since the lowest states are too close to rank with confidence.", "The electrons with a U may settle in several states, and this is the lowest that a search found in this cell."]}, "run_times": {"this_property": ["r²SCAN+U single point with electric field gradients (38 atoms, 84 k-points, spin-polarised): 6.6 min on 16 vCPUs (Intel Xeon)."]}}